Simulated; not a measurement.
{"formula": "C10H20Cl2CuN4O10", "space_group": "P-1", "property": "relaxed structure and formation energy", "method": {"name": "r²SCAN+rVV10", "program": "dft", "known_error": "On molecular and organic crystals with hydrogen in our tests, none with a Hubbard U, it put 14 formation energies 0.1 eV per atom below their measured enthalpies, and made volumes 5% too small, on average. Its competing phases and elements may have used any of our builds. Put on one zero, their energies agreed within 0.13 meV per atom in nine of ten, but about one magnetic run in fifty ended in another state."}, "notes": ["The hull is built from a list of measured and predicted phases of these elements, in the same method. Most of those were relaxed by a learned potential and then loosely by DFT, which in a few left the potential's cell as it was.", "In our tests the cohesive energies of 22 transition metals missed by 0.4 eV per atom on average, and a compound carries its elements' errors in proportion.", "The formation energy leaves out zero-point energy, which matters with so much hydrogen.", "The cohesive energy is relative to free atoms, and not to free molecules.", "An organic compound can lie far above the hull and still keep, since its bonds change only over high barriers.", "The groups are judged by their atoms' distances, and leave out bonds to metals.", "A label such as N1 counts that element's sites, in the structure's order.", "The formation energy is relative to N₂ molecules, H₂ molecules, fcc Cu, graphite, O₂ molecules and Cl₂ molecules.", "Our list of phases has no other structure of this formula, so none was compared.", "r²SCAN binds monovalent Cu in oxides too weakly against divalent Cu and the metal, by about 0.1 eV for each Cu atom in our test against measurement. So it makes Cu₂O unstable against CuO and Cu, though the real one is stable.", "Without a U, the gap in r²SCAN+rVV10 of a compound with moments on an open d shell can be several times too narrow.", "r²SCAN+rVV10 can choose the wrong magnetic order, or give one to a crystal that really has none."], "caution": "Some of these results are doubtful; see the notes after them.", "values": {"formation_energy_eV_per_atom": -0.623, "energy_above_hull_meV_per_atom": 168, "cohesive_energy_eV_per_atom": 4.42, "band_gap_eV": 1.97, "gap_is_direct": false, "least_direct_gap_eV": 2.01, "density_g_per_cm3": 1.9, "volume_Å3_per_atom": 9.12, "magnetic_order": "ferromagnetic", "kind_of_order_is_decided_in_this_method": false, "net_moment_μB_per_formula_unit": 1.0, "covalent_groups_of_non_metals_per_formula_unit": {"C5H4ClN2O2": 2, "H2O": 6}, "dimensions_of_bonding": 0, "is_polar": false, "nearest_neighbours_Å": {"H–O": 0.97, "H–C": 1.08, "C–O": 1.25, "N–C": 1.34, "C–Cl": 1.72, "Cu–O": 1.95}, "neighbours": {"N1": "2 C at 1.34 and 1.35 Å (119° apart) and 1 Cu at 1.96 Å", "N2": "3 C (1 at 1.37, 1 at 1.39 and 1 at 1.46 Å)", "H1, H3, H7 and H10": "1 O at 0.97 to 0.98 Å, facing 1 O at 1.76 to 1.89 Å (O–H···O 166 to 172°)", "H2 and H5": "1 O at 0.99 to 1.00 Å, facing 1 O at 1.63 to 1.65 Å (O–H···O 172 to 176°)", "H4, H6, H8 and H9": "1 C at 1.08 to 1.09 Å", "Cu": "4 O (2 at 1.95 and 2 at 2.77 Å) and 2 N at 1.96 Å [CuO₂N₂ square]", "C1": "1 O at 1.25 Å, 1 N at 1.39 Å and 1 C at 1.42 Å", "C2": "1 O at 1.25 Å and 2 N at 1.35 and 1.37 Å", "C3": "1 N at 1.34 Å, 1 C at 1.36 Å (N–C–C 124°) and 1 Cl at 1.72 Å", "C4": "1 H at 1.08 Å and 2 C at 1.36 and 1.42 Å (C–C–C 118°)", "C5": "3 H (1 at 1.08 and 2 at 1.09 Å) and 1 N at 1.46 Å", "O1": "1 C at 1.25 Å", "O2 and O5": "2 H at 0.97 to 0.98 Å (105 to 106° apart)", "O3": "2 H at 0.99 and 1.00 Å (108° apart) and 1 Cu at 1.95 Å", "O4": "1 C at 1.25 Å and 1 Cu at 2.77 Å (C–O–Cu 76°)", "Cl": "1 C at 1.72 Å"}, "shortest_distances_of_other_pairs_Å": {"Cu–C": 2.74}, "lowest_mixture_of_other_formulas": [{"formula": "NH4HCO3", "space_group": "Pccn", "share_of_atoms": 0.425, "formation_energy_eV_per_atom": -0.965, "structure_is_from": "the Materials Project"}, {"formula": "NH4Cl", "space_group": "P-43m", "share_of_atoms": 0.255, "formation_energy_eV_per_atom": -0.706, "structure_is_from": "the Materials Project"}, {"formula": "C", "share_of_atoms": 0.138}, {"formula": "CO2", "space_group": "Pa-3", "share_of_atoms": 0.096, "formation_energy_eV_per_atom": -1.384, "structure_is_from": "the Materials Project"}, {"formula": "H2O", "space_group": "R-3", "share_of_atoms": 0.064, "formation_energy_eV_per_atom": -1.067, "structure_is_from": "the Materials Project"}, {"formula": "Cu", "share_of_atoms": 0.021}], "energy_above_that_mixture_meV_per_atom": 168}, "structure": {"cell": {"a": 6.734, "b": 8.092, "c": 8.85, "alpha": 102.72, "beta": 110.32, "gamma": 97.95}, "sites": [["N", "2i", 0.0452, 0.2134, 0.934], ["N", "2i", 0.0984, 0.6702, 0.2915], ["H", "2i", 0.1125, 0.294, 0.4356], ["H", "2i", 0.1721, 0.8027, 0.8453], ["H", "2i", 0.1966, 0.1244, 0.4126], ["H", "2i", 0.228, 0.5878, 0.5026], ["H", "2i", 0.2776, 1.0011, 0.8632], ["H", "2i", 0.2653, 0.8175, 0.5426], ["H", "2i", 0.3053, 0.1678, 0.686], ["H", "2i", 0.3546, 0.6115, 1.0135], ["H", "2i", 0.4258, 0.7086, 0.4508], ["H", "2i", 0.5074, 0.0932, 0.7585], ["Cu", "1a", 0, 0, 0], ["C", "2i", 0.0633, 0.4837, 0.7875], ["C", "2i", 0.108, 0.804, 0.2198], ["C", "2i", 0.206, 0.3578, 0.0101], ["C", "2i", 0.2239, 0.4955, 0.9468], ["C", "2i", 0.2664, 0.6977, 0.4581], ["O", "2i", 0.0604, 0.6023, 0.7176], ["O", "2i", 0.1748, 0.214, 0.4949], ["O", "2i", 0.218, 0.9244, 0.9194], ["O", "2i", 0.2561, 0.9397, 0.2945], ["O", "2i", 0.3887, 0.1323, 0.7836], ["Cl", "2i", 0.3956, 0.3607, 0.2013]], "relaxed_in": "r²SCAN+rVV10", "before_relaxation": {"source": "a measured one from the Crystallography Open Database", "space_group": "P-1", "cell": {"a": 6.966, "b": 8.253, "c": 9.105, "alpha": 100.74, "beta": 111.18, "gamma": 98.35}, "sites": [["N", "2i", 0.0496, 0.2127, 0.936], ["N", "2i", 0.093, 0.6686, 0.2849], ["H", "2i", 0.138, 0.276, 0.448], ["H", "2i", 0.16, 0.837, 0.863], ["H", "2i", 0.192, 0.133, 0.421], ["H", "2i", 0.1988, 0.6215, 0.5071], ["H", "2i", 0.248, 0.983, 0.866], ["H", "2i", 0.3015, 0.8086, 0.5085], ["H", "2i", 0.313, 0.149, 0.689], ["H", "2i", 0.326, 0.586, 0.999], ["H", "2i", 0.3785, 0.6497, 0.4378], ["H", "2i", 0.477, 0.095, 0.773], ["Cu", "1a", 0, 0, 0], ["C", "2i", 0.0611, 0.4823, 0.7919], ["C", "2i", 0.1014, 0.8018, 0.2135], ["C", "2i", 0.2054, 0.3547, 0.0088], ["C", "2i", 0.22, 0.4911, 0.9472], ["C", "2i", 0.2566, 0.6888, 0.4482], ["O", "2i", 0.0538, 0.5997, 0.7236], ["O", "2i", 0.1953, 0.2133, 0.497], ["O", "2i", 0.1961, 0.9198, 0.9116], ["O", "2i", 0.2443, 0.9339, 0.284], ["O", "2i", 0.389, 0.1215, 0.7849], ["Cl", "2i", 0.3948, 0.3527, 0.1936]]}}, "measured": ["The calculation began from the structure of COD 7708177 (Kumar et al., Dalton Transactions, 2021, doi:10.1039/D1DT02018H)."], "notes_on_the_results": {"notes": ["DFT reaches this structure both by itself and after a learned potential has taken the relaxation's first steps. No distortion of lower symmetry was looked for, except any that an order of spins or orbitals brings, so the crystal may be unstable against one.", "Another state ties with parallel spins, which are shown by convention.", "The lowest orders that were compared lie within 1 meV per magnetic atom of each other, so in this method the crystal would order only below about 10 K, if at all, unless other pairs of spins couple more strongly.", "Its volume ends 8% smaller than in the measured structure from which it began. The calculation leaves out thermal and zero-point expansion.", "The strongest bonds, judged by their lengths, form separate CuC₁₀O₆N₄H₁₂Cl₂ and H₂O groups, and the shortest contact between those is H–O at 1.63 Å. Between atoms other than H it is O–O at 2.63 Å.", "The magnetic order is undecided, since the lowest states are too close to rank with confidence.", "The gap depends on the order: in r²SCAN+rVV10 and on the same k-points, another state, with opposed spins and no net moment, has a gap that is 0.08 eV wider.", "The band gap runs from the top of the valence bands at the zone-boundary point k = (0.5, 0, −0.5) in the majority spin to the bottom of the conduction bands at the zone-boundary point k = (0, 0.5, 0) in the other. The least direct gap within one spin lies at the zone-boundary point k = (0, 0.5, 0). Here k is in the reciprocal axes of the conventional cell."]}, "run_times": {"relaxation_and_ground_state": ["The learned potential PET-MAD, first guess at the structure, which DFT may not use (47 atoms): 51 s on 4 vCPUs (AMD EPYC).", "r²SCAN+rVV10 single point, 17 runs: from 5 s (47 atoms, 18 k-points, spin-polarised, light settings) to 12 s (47 atoms, 24 k-points, spin-polarised) on 16 vCPUs, summing to 2.5 min.", "r²SCAN+rVV10 relaxation, 5 runs (spin-polarised): from 21 s (47 atoms, 96 k-points, 2 steps) to 59 s (94 atoms, 48 k-points, 2 steps) on 16 vCPUs, summing to 3.5 min.", "r²SCAN+rVV10 single point with band energies, 2 runs (47 atoms, 96 k-points, spin-polarised): 37 s (bands at 37 k-points) and 51 s (bands at 116 k-points) on 16 vCPUs (AMD EPYC).", "Together these used 2.0 vCPU-hours."]}}